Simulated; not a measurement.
{"material": "amorphous Ta₂O₅ on InAlAs₂", "family": "amorphous insulators on silicon, germanium and other cubic channels", "design": {"channel": "InAlAs2", "host": "Ta", "guest": null, "share": 0.3, "nitrogen": 0}, "what": "one periodic stack of amorphous Ta₂O₅ and InAlAs₂(001), with two interfaces", "formula": "Al24In24Ta38As40O107", "method": "A stack is periodic, with two abrupt interfaces on InAlAs₂(001), and has no native oxide, interlayer, hydrogen or fixed charge. Both of the channel's faces end in Al and In. The insulator has just enough extra anions to take the electrons of the faces' cut bonds. The channel is an unstrained, ordered cell of eight atoms, and not a random alloy. The insulator was melted and quenched between the faces by the learned potential PET-MAD, with every mass set to 25 u, under restraints that keep the channel whole, its back bonds free of anions, the anions apart and the film unpolarised. Then r²SCAN relaxed it for up to about eight steps at one k-point, with the channel's inner planes held, and lined up the two sides by the potentials at their atoms. The insulator's edges are medians over 6 cells of the glass alone, which PET-MAD quenched and r²SCAN relaxed. They are from PBE0 with 1/ε∞ of exact exchange, in one snapshot of PET-MAD's zero-point and 300 K vibrations. The channel's edges are HSE06's at r²SCAN's lattice, with the valence edge raised as spin–orbit coupling raises r²SCAN's. The code is our DFT code, but for the channel's lattice and spin–orbit shift and the glass's ε∞, which are VASP's.", "check_against_measurements": {"summary": "This method failed its check, against internal photoemission from one group on 12 channels and photoemission from seven groups on silicon. Between channels, a change in the insulator's conduction edge over the channel's valence edge was 0.68 eV off (root mean square), where 0.5 was allowed and predicting no change gives 0.70. A change of insulator was 0.69 eV off for electrons, against 0.64, and 0.87 for holes, against 0.92. Without silica, both were about twice as far off as predicting no change. Against internal photoemission, the conduction edges of insulators other than silica lay 0.5 eV too low on silicon, on average, and 0.5 eV too high on germanium. Barriers for holes were 0.7 eV too high on average, and Al₂O₃'s and HfO₂'s on silicon 0.9 to 2.3 eV too high. Nine of the alloy channels weren't compared, SiGe among them. The channel's gap, which the barrier for electrons subtracts, is unchecked, as are the density, the permittivity and the bonds.", "properties": {}}, "caveats": ["The potential feels no long-range field, and it sets where the ions near the interface end up, and so the interface's dipole. Melting eight pairs again in r²SCAN moved their mean barriers by up to 0.7 eV, and the standard errors leave that out.", "A stack has a gap if r²SCAN gives it over 0.3 eV at its one k-point. The others are averaged in, and the mean is unsound if they are the majority.", "By our own rule, a cell is partly crystallised if its cations' strongest Bragg peak is over half a perfect crystal's. Glassy ones have 0.15 to 0.4 of it, and some lie between.", "The hybrid's gaps of these glasses can miss those of real films by about 2 eV either way. Silica's is 9.9 eV against a measured 8.9 (Afanas'ev and Stesmans, 2000)."], "this_stack": {"electron_barrier_ev": 1.201, "hole_barrier_ev": 3.117, "r2scan_gap_at_one_k_point_ev": 1.813}, "mean_of_all_stacks": {"electron_barrier_ev": 0.984, "hole_barrier_ev": 3.334, "percent_with_a_gap": 100.0}, "partly_crystallised": false, "strongest_bragg_peak_of_the_cations": 0.233, "mean_atom_of_the_channel_faces": {"bonds_to_insulator_anions": 2.312, "bonds_to_insulator_cations": 0.125, "bonds_along_the_face": 0.0, "share_with_under_four_bonds": 0.0}, "largest_force_left_ev_angstrom": 0.095, "quench_ps": 13.8, "structure_from_learned_potential": {"lattice_angstrom": [[11.771, 0.0, 0.0], [0.0, 11.771, 0.0], [0.0, 0.0, 32.453]], "sites_fractional": [["Al", 0.9989, 0.9775, 0.4554], ["In", 0.2916, 0.3053, 0.4617], ["Al", 0.0187, 0.5346, 0.4583], ["In", 0.2309, 0.7276, 0.4434], ["Al", 0.5281, 0.0192, 0.4592], ["In", 0.7239, 0.2331, 0.4337], ["Al", 0.4994, 0.5242, 0.4604], ["In", 0.7711, 0.7628, 0.4496], ["As", 0.1164, 0.3791, 0.415], ["As", 0.3894, 0.1342, 0.4158], ["As", 0.1094, 0.8745, 0.4039], ["As", 0.3922, 0.6238, 0.4038], ["As", 0.5924, 0.3806, 0.4033], ["As", 0.8976, 0.1207, 0.4091], ["As", 0.616, 0.8795, 0.4099], ["As", 0.8916, 0.6257, 0.4058], ["Al", 0.0081, 0.2543, 0.3648], ["In", 0.255, 0.0074, 0.3658], ["Al", 0.9988, 0.7505, 0.3602], ["In", 0.2474, 0.4967, 0.3637], ["Al", 0.4933, 0.2441, 0.3617], ["In", 0.7533, 1.0, 0.3627], ["Al", 0.502, 0.7535, 0.3623], ["In", 0.7473, 0.4983, 0.363], ["As", 0.1142, 0.125, 0.3174], ["As", 0.3858, 0.375, 0.3174], ["As", 0.1142, 0.625, 0.3174], ["As", 0.3858, 0.875, 0.3174], ["As", 0.6142, 0.125, 0.3174], ["As", 0.8858, 0.375, 0.3174], ["As", 0.6142, 0.625, 0.3174], ["As", 0.8858, 0.875, 0.3174], ["Al", 0.0, 0.0, 0.272], ["In", 0.25, 0.25, 0.272], ["Al", 0.0, 0.5, 0.272], ["In", 0.25, 0.75, 0.272], ["Al", 0.5, 0.0, 0.272], ["In", 0.75, 0.25, 0.272], ["Al", 0.5, 0.5, 0.272], ["In", 0.75, 0.75, 0.272], ["As", 0.1142, 0.375, 0.2267], ["As", 0.3858, 0.125, 0.2267], ["As", 0.1142, 0.875, 0.2267], ["As", 0.3858, 0.625, 0.2267], ["As", 0.6142, 0.375, 0.2267], ["As", 0.8858, 0.125, 0.2267], ["As", 0.6142, 0.875, 0.2267], ["As", 0.8858, 0.625, 0.2267], ["Al", 0.0, 0.25, 0.1814], ["In", 0.25, 0.0, 0.1814], ["Al", 0.0, 0.75, 0.1814], ["In", 0.25, 0.5, 0.1814], ["Al", 0.5, 0.25, 0.1814], ["In", 0.75, 0.0, 0.1814], ["Al", 0.5, 0.75, 0.1814], ["In", 0.75, 0.5, 0.1814], ["As", 0.1142, 0.125, 0.136], ["As", 0.3858, 0.375, 0.136], ["As", 0.1142, 0.625, 0.136], ["As", 0.3858, 0.875, 0.136], ["As", 0.6142, 0.125, 0.136], ["As", 0.8858, 0.375, 0.136], ["As", 0.6142, 0.625, 0.136], ["As", 0.8858, 0.875, 0.136], ["Al", 0.9941, 0.0076, 0.0897], ["In", 0.2522, 0.2476, 0.0872], ["Al", 0.0051, 0.4998, 0.0889], ["In", 0.2574, 0.7419, 0.0878], ["Al", 0.4986, 0.9961, 0.0914], ["In", 0.7524, 0.2472, 0.0912], ["Al", 0.4966, 0.4972, 0.0909], ["In", 0.7513, 0.7501, 0.094], ["As", 0.1248, 0.3763, 0.0367], ["As", 0.3763, 0.1014, 0.044], ["As", 0.1076, 0.8703, 0.0507], ["As", 0.3883, 0.6074, 0.0388], ["As", 0.6029, 0.364, 0.0494], ["As", 0.8882, 0.1391, 0.0422], ["As", 0.6214, 0.877, 0.0481], ["As", 0.8843, 0.6294, 0.0503], ["Al", 0.027, 0.2418, 0.9887], ["In", 0.2292, 0.9774, 0.997], ["Al", 0.9719, 0.7829, 0.0033], ["In", 0.2598, 0.481, 0.9796], ["Al", 0.5128, 0.2128, 0.0051], ["In", 0.7491, 0.0051, 0.9997], ["Al", 0.5462, 0.7169, 0.0086], ["In", 0.7558, 0.4805, 0.0111], ["O", 0.5703, 0.2883, 0.5472], ["Ta", 0.1141, 0.2621, 0.7325], ["Ta", 0.1754, 0.6315, 0.8829], ["O", 0.2172, 0.2817, 0.7778], ["Ta", 0.7371, 0.3281, 0.6811], ["Ta", 0.7055, 0.2291, 0.9321], ["Ta", 0.5441, 0.1533, 0.7791], ["O", 0.7666, 0.7463, 0.5139], ["O", 0.6863, 0.1035, 0.7639], ["O", 0.6777, 0.3874, 0.631], ["O", 0.0114, 0.3013, 0.9393], ["O", 0.5282, 0.7733, 0.9581], ["O", 0.5162, 0.3093, 0.7771], ["O", 0.134, 0.9984, 0.5909], ["O", 0.9089, 0.4995, 0.4937], ["O", 0.6872, 0.1808, 0.6903], ["Ta", 0.1589, 0.0987, 0.5376], ["O", 0.9229, 0.9157, 0.9834], ["O", 0.8154, 0.6263, 0.9109], ["O", 0.7202, 0.876, 0.5828], ["O", 0.665, 0.6343, 0.9866], ["Ta", 0.9761, 0.2867, 0.8825], ["Ta", 0.8704, 0.5999, 0.8431], ["Ta", 0.9202, 0.5195, 0.7346], ["O", 0.7116, 0.6121, 0.8345], ["O", 0.3622, 0.3467, 0.7024], ["Ta", 0.9236, 0.2316, 0.5992], ["Ta", 0.2467, 0.3809, 0.823], ["Ta", 0.4017, 0.6385, 0.785], ["O", 0.7355, 0.8548, 0.9488], ["O", 0.9099, 0.4763, 0.9769], ["O", 0.4223, 0.2693, 0.9687], ["O", 0.814, 0.2554, 0.8903], ["O", 0.3506, 0.1363, 0.6548], ["O", 0.0786, 0.5743, 0.6166], ["O", 0.7023, 0.4803, 0.558], ["Ta", 0.7213, 0.0238, 0.711], ["O", 0.4646, 0.638, 0.4952], ["O", 0.778, 0.0392, 0.5279], ["O", 0.0148, 0.647, 0.8761], ["O", 0.7911, 0.2414, 0.5697], ["O", 0.8742, 0.2809, 0.6534], ["Ta", 0.2141, 0.8811, 0.8153], ["O", 0.3346, 0.9043, 0.6897], ["O", 0.4475, 0.5975, 0.8394], ["O", 0.0533, 0.6107, 0.712], ["O", 0.4735, 0.5218, 0.5742], ["O", 0.7428, 0.3415, 0.9658], ["O", 0.227, 0.4947, 0.5473], ["Ta", 0.948, 0.0384, 0.8404], ["O", 0.5172, 0.1012, 0.8304], ["O", 0.9177, 0.5214, 0.7966], ["O", 0.1932, 0.0925, 0.7276], ["Ta", 0.8269, 0.8817, 0.5342], ["Ta", 0.3303, 0.047, 0.7022], ["O", 0.7912, 0.0729, 0.9375], ["O", 0.3285, 0.4242, 0.925], ["O", 0.3932, 0.4398, 0.4865], ["O", 0.9787, 0.7917, 0.6412], ["O", 0.9521, 0.8734, 0.5668], ["Ta", 0.441, 0.0057, 0.8748], ["Ta", 0.1547, 0.4386, 0.5942], ["O", 0.1479, 0.914, 0.7639], ["Ta", 0.6876, 0.7043, 0.9331], ["O", 0.3363, 0.7206, 0.5553], ["Ta", 0.8572, 0.81, 0.7639], ["O", 0.1208, 0.334, 0.8559], ["O", 0.5909, 0.0133, 0.8988], ["O", 0.326, 0.826, 0.9852], ["O", 0.9992, 0.1556, 0.7407], ["Ta", 0.7585, 0.4607, 0.5063], ["O", 0.7245, 0.8855, 0.7447], ["O", 0.9147, 0.0713, 0.6184], ["O", 0.2307, 0.2181, 0.5123], ["O", 0.1272, 0.5344, 0.9318], ["O", 0.0886, 0.0277, 0.4937], ["O", 0.7812, 0.0258, 0.8464], ["O", 0.4697, 0.8254, 0.8752], ["O", 0.0757, 0.9772, 0.6742], ["O", 0.3475, 0.9508, 0.9194], ["O", 0.5754, 0.2932, 0.9047], ["O", 0.0994, 0.9726, 0.8394], ["O", 0.0806, 0.1062, 0.9773], ["O", 0.9709, 0.8357, 0.7265], ["O", 0.8903, 0.7471, 0.8182], ["O", 0.3016, 0.6658, 0.9203], ["Ta", 0.0, 0.6427, 0.6592], ["O", 0.2989, 0.8362, 0.4864], ["Ta", 0.4644, 0.4189, 0.7354], ["O", 0.5774, 0.6273, 0.9024], ["O", 0.3674, 0.3297, 0.8518], ["O", 0.652, 0.527, 0.4722], ["Ta", 0.4157, 0.2955, 0.9114], ["O", 0.4544, 0.33, 0.6212], ["O", 0.4751, 0.8804, 0.5878], ["O", 0.2128, 0.5385, 0.84], ["O", 0.008, 0.117, 0.8964], ["O", 0.3411, 0.9682, 0.8275], ["O", 0.8769, 0.5536, 0.672], ["O", 0.1319, 0.9128, 0.941], ["Ta", 0.9638, 0.556, 0.934], ["O", 0.6054, 0.089, 0.5781], ["Ta", 0.5693, 0.3965, 0.5886], ["O", 0.8348, 0.6616, 0.7439], ["O", 0.8126, 0.4019, 0.7258], ["Ta", 0.0052, 0.9953, 0.9395], ["O", 0.9873, 0.6948, 0.9613], ["O", 0.4529, 0.0786, 0.7412], ["O", 0.3785, 0.1445, 0.8954], ["O", 0.8694, 0.0209, 0.7022], ["O", 0.5954, 0.3961, 0.7055], ["O", 0.2577, 0.4564, 0.6378], ["O", 0.7516, 0.3021, 0.4959], ["O", 0.8902, 0.8966, 0.4772], ["Ta", 0.3786, 0.8768, 0.532], ["O", 0.218, 0.2819, 0.5967], ["O", 0.1618, 0.2722, 0.6783], ["O", 0.006, 0.3707, 0.5917], ["O", 0.3439, 0.4741, 0.7811], ["O", 0.2864, 0.7441, 0.7862], ["O", 0.2993, 0.0067, 0.544], ["O", 0.6238, 0.1439, 0.9794], ["Ta", 0.682, 0.1677, 0.5325], ["Ta", 0.0372, 0.9942, 0.7307], ["Ta", 0.0139, 0.9474, 0.6204], ["Ta", 0.5717, 0.7034, 0.8481], ["O", 0.0369, 0.3996, 0.7388], ["O", 0.5034, 0.9391, 0.5033], ["O", 0.5301, 0.7421, 0.7928], ["O", 0.6909, 0.8043, 0.8762], ["O", 0.9303, 0.9691, 0.7851], ["O", 0.1987, 0.7764, 0.8604], ["O", 0.0268, 0.1717, 0.5586], ["O", 0.9565, 0.1923, 0.8294], ["O", 0.6201, 0.1293, 0.4774], ["O", 0.1302, 0.6151, 0.4736], ["O", 0.4714, 0.5816, 0.735], ["O", 0.6341, 0.965, 0.6641], ["Ta", 0.744, 0.9526, 0.8962], ["Ta", 0.383, 0.7984, 0.9338], ["Ta", 0.3071, 0.2966, 0.6455], ["O", 0.9163, 0.9255, 0.8929], ["Ta", 0.3699, 0.5774, 0.5355], ["Ta", 0.602, 0.9519, 0.6063], ["O", 0.9245, 0.4546, 0.881]]}, "structure_after_r2scan": {"lattice_angstrom": [[11.771, 0.0, 0.0], [0.0, 11.771, 0.0], [0.0, 0.0, 32.453]], "sites_fractional": [["Al", 0.9986, 0.9833, 0.4547], ["In", 0.2937, 0.3087, 0.4609], ["Al", 0.0205, 0.5352, 0.4582], ["In", 0.2289, 0.7296, 0.4433], ["Al", 0.5296, 0.0201, 0.4593], ["In", 0.7235, 0.2363, 0.435], ["Al", 0.5009, 0.5269, 0.4604], ["In", 0.7736, 0.7647, 0.4486], ["As", 0.1171, 0.3789, 0.415], ["As", 0.3901, 0.1358, 0.4159], ["As", 0.1089, 0.8769, 0.4039], ["As", 0.3922, 0.6273, 0.4045], ["As", 0.5921, 0.3819, 0.4037], ["As", 0.8967, 0.126, 0.4094], ["As", 0.6171, 0.8803, 0.4101], ["As", 0.8932, 0.6263, 0.4057], ["Al", 0.0085, 0.2557, 0.3643], ["In", 0.2562, 0.008, 0.3658], ["Al", 0.9999, 0.7516, 0.36], ["In", 0.2489, 0.4979, 0.3639], ["Al", 0.494, 0.2446, 0.3616], ["In", 0.7546, 0.0015, 0.3629], ["Al", 0.5028, 0.7544, 0.3621], ["In", 0.7479, 0.4989, 0.3631], ["As", 0.1142, 0.125, 0.3174], ["As", 0.3858, 0.375, 0.3174], ["As", 0.1142, 0.625, 0.3174], ["As", 0.3858, 0.875, 0.3174], ["As", 0.6142, 0.125, 0.3174], ["As", 0.8858, 0.375, 0.3174], ["As", 0.6142, 0.625, 0.3174], ["As", 0.8858, 0.875, 0.3174], ["Al", 0.0, 0.0, 0.272], ["In", 0.25, 0.25, 0.272], ["Al", 0.0, 0.5, 0.272], ["In", 0.25, 0.75, 0.272], ["Al", 0.5, 0.0, 0.272], ["In", 0.75, 0.25, 0.272], ["Al", 0.5, 0.5, 0.272], ["In", 0.75, 0.75, 0.272], ["As", 0.1142, 0.375, 0.2267], ["As", 0.3858, 0.125, 0.2267], ["As", 0.1142, 0.875, 0.2267], ["As", 0.3858, 0.625, 0.2267], ["As", 0.6142, 0.375, 0.2267], ["As", 0.8858, 0.125, 0.2267], ["As", 0.6142, 0.875, 0.2267], ["As", 0.8858, 0.625, 0.2267], ["Al", 0.0, 0.25, 0.1814], ["In", 0.25, 0.0, 0.1814], ["Al", 0.0, 0.75, 0.1814], ["In", 0.25, 0.5, 0.1814], ["Al", 0.5, 0.25, 0.1814], ["In", 0.75, 0.0, 0.1814], ["Al", 0.5, 0.75, 0.1814], ["In", 0.75, 0.5, 0.1814], ["As", 0.1142, 0.125, 0.136], ["As", 0.3858, 0.375, 0.136], ["As", 0.1142, 0.625, 0.136], ["As", 0.3858, 0.875, 0.136], ["As", 0.6142, 0.125, 0.136], ["As", 0.8858, 0.375, 0.136], ["As", 0.6142, 0.625, 0.136], ["As", 0.8858, 0.875, 0.136], ["Al", 0.9951, 0.0058, 0.0905], ["In", 0.2465, 0.2553, 0.0882], ["Al", 0.0046, 0.5003, 0.089], ["In", 0.2574, 0.7431, 0.0898], ["Al", 0.4994, 0.9963, 0.0923], ["In", 0.7487, 0.2493, 0.0896], ["Al", 0.4969, 0.4957, 0.0901], ["In", 0.7496, 0.7518, 0.0939], ["As", 0.1223, 0.3815, 0.0354], ["As", 0.3717, 0.1047, 0.0482], ["As", 0.1072, 0.8665, 0.0515], ["As", 0.3866, 0.6138, 0.0403], ["As", 0.594, 0.3596, 0.0452], ["As", 0.8903, 0.1363, 0.043], ["As", 0.6188, 0.8775, 0.0474], ["As", 0.8851, 0.6315, 0.05], ["Al", 0.0227, 0.2407, 0.9893], ["In", 0.2299, 0.9843, 0.0018], ["Al", 0.9789, 0.7765, 0.0024], ["In", 0.2598, 0.5021, 0.9817], ["Al", 0.5012, 0.1979, 0.0024], ["In", 0.7557, 0.9975, 0.001], ["Al", 0.5419, 0.72, 0.0076], ["In", 0.7559, 0.4787, 0.0136], ["O", 0.5729, 0.2907, 0.5493], ["Ta", 0.1195, 0.2582, 0.7334], ["Ta", 0.1759, 0.6342, 0.8843], ["O", 0.2185, 0.2784, 0.7799], ["Ta", 0.7411, 0.326, 0.6806], ["Ta", 0.7143, 0.2212, 0.9375], ["Ta", 0.5527, 0.137, 0.7765], ["O", 0.7735, 0.745, 0.5129], ["O", 0.6979, 0.1132, 0.7577], ["O", 0.6763, 0.3989, 0.6346], ["O", 0.0101, 0.2989, 0.9391], ["O", 0.5248, 0.7684, 0.9559], ["O", 0.5022, 0.2876, 0.7826], ["O", 0.1377, 0.0016, 0.5902], ["O", 0.9113, 0.4993, 0.4937], ["O", 0.6993, 0.1734, 0.6821], ["Ta", 0.1624, 0.1022, 0.5364], ["O", 0.9305, 0.91, 0.9828], ["O", 0.8216, 0.6281, 0.9129], ["O", 0.719, 0.8759, 0.5802], ["O", 0.6622, 0.634, 0.9881], ["Ta", 0.9718, 0.2814, 0.8829], ["Ta", 0.872, 0.5987, 0.8433], ["Ta", 0.9261, 0.5191, 0.7354], ["O", 0.7155, 0.6063, 0.836], ["O", 0.3646, 0.3391, 0.7042], ["Ta", 0.9289, 0.2358, 0.5992], ["Ta", 0.2415, 0.382, 0.825], ["Ta", 0.4072, 0.6314, 0.7856], ["O", 0.7381, 0.8499, 0.95], ["O", 0.9032, 0.4785, 0.976], ["O", 0.4018, 0.2262, 0.9637], ["O", 0.8114, 0.2542, 0.8914], ["O", 0.3518, 0.1342, 0.6537], ["O", 0.0878, 0.5785, 0.6201], ["O", 0.7059, 0.4804, 0.5595], ["Ta", 0.7281, 0.0218, 0.7075], ["O", 0.4688, 0.6404, 0.4957], ["O", 0.7808, 0.0413, 0.5274], ["O", 0.0182, 0.6496, 0.8768], ["O", 0.7944, 0.2435, 0.5705], ["O", 0.881, 0.2872, 0.6531], ["Ta", 0.2207, 0.8777, 0.8147], ["O", 0.3314, 0.9004, 0.686], ["O", 0.4449, 0.594, 0.8408], ["O", 0.0595, 0.6091, 0.7151], ["O", 0.4748, 0.5225, 0.5747], ["O", 0.7749, 0.3097, 0.9753], ["O", 0.2288, 0.4971, 0.5485], ["Ta", 0.9511, 0.0312, 0.841], ["O", 0.5447, 0.0528, 0.8227], ["O", 0.921, 0.5202, 0.7967], ["O", 0.2015, 0.0901, 0.7279], ["Ta", 0.8296, 0.8823, 0.5334], ["Ta", 0.3349, 0.0416, 0.7004], ["O", 0.7961, 0.0672, 0.9389], ["O", 0.3658, 0.436, 0.937], ["O", 0.3929, 0.4445, 0.4868], ["O", 0.9831, 0.7958, 0.6407], ["O", 0.9545, 0.878, 0.5664], ["Ta", 0.4511, 0.0071, 0.8723], ["Ta", 0.1589, 0.4426, 0.5958], ["O", 0.1539, 0.9094, 0.7629], ["Ta", 0.6894, 0.699, 0.9345], ["O", 0.3363, 0.7208, 0.5547], ["Ta", 0.8608, 0.8099, 0.7637], ["O", 0.1124, 0.3346, 0.8551], ["O", 0.5988, 0.01, 0.8995], ["O", 0.3384, 0.8448, 0.9869], ["O", 0.0049, 0.1503, 0.7409], ["Ta", 0.761, 0.4642, 0.5071], ["O", 0.7301, 0.8869, 0.7438], ["O", 0.921, 0.0761, 0.6185], ["O", 0.2334, 0.2225, 0.5119], ["O", 0.1322, 0.5218, 0.9297], ["O", 0.09, 0.0333, 0.4927], ["O", 0.7859, 0.0138, 0.8461], ["O", 0.4727, 0.8177, 0.875], ["O", 0.083, 0.9779, 0.6736], ["O", 0.3536, 0.9578, 0.9161], ["O", 0.5852, 0.309, 0.9167], ["O", 0.1017, 0.9627, 0.8392], ["O", 0.0818, 0.1062, 0.9776], ["O", 0.9754, 0.8316, 0.7255], ["O", 0.8923, 0.746, 0.8183], ["O", 0.2901, 0.6726, 0.9274], ["Ta", 0.0091, 0.6502, 0.662], ["O", 0.2947, 0.8385, 0.4868], ["Ta", 0.4659, 0.4018, 0.7398], ["O", 0.5849, 0.6166, 0.9025], ["O", 0.3536, 0.3414, 0.86], ["O", 0.6532, 0.5265, 0.4729], ["Ta", 0.4265, 0.3044, 0.9148], ["O", 0.4585, 0.3304, 0.6225], ["O", 0.4724, 0.8813, 0.5874], ["O", 0.2103, 0.5398, 0.8411], ["O", 0.0115, 0.1137, 0.8961], ["O", 0.3415, 0.9712, 0.8263], ["O", 0.8855, 0.5614, 0.6725], ["O", 0.1421, 0.911, 0.9415], ["Ta", 0.9677, 0.5506, 0.9337], ["O", 0.6076, 0.0882, 0.5773], ["Ta", 0.5724, 0.4009, 0.5896], ["O", 0.839, 0.6608, 0.7445], ["O", 0.8164, 0.4049, 0.7244], ["Ta", 0.0142, 0.9914, 0.9401], ["O", 0.0048, 0.6875, 0.9614], ["O", 0.4668, 0.0662, 0.7359], ["O", 0.4134, 0.153, 0.8852], ["O", 0.8769, 0.0158, 0.7], ["O", 0.5991, 0.3655, 0.7126], ["O", 0.2623, 0.4547, 0.6401], ["O", 0.7521, 0.3053, 0.4966], ["O", 0.891, 0.9004, 0.4761], ["Ta", 0.3784, 0.8776, 0.5314], ["O", 0.222, 0.2842, 0.5971], ["O", 0.1656, 0.2698, 0.679], ["O", 0.0106, 0.3763, 0.592], ["O", 0.3453, 0.4672, 0.7837], ["O", 0.2938, 0.7402, 0.7858], ["O", 0.3029, 0.0111, 0.5427], ["O", 0.6197, 0.1349, 0.9795], ["Ta", 0.6848, 0.1691, 0.5333], ["Ta", 0.0438, 0.99, 0.7301], ["Ta", 0.018, 0.9506, 0.6196], ["Ta", 0.571, 0.6987, 0.8504], ["O", 0.0395, 0.3946, 0.7395], ["O", 0.5043, 0.9363, 0.5024], ["O", 0.5377, 0.7297, 0.7934], ["O", 0.6926, 0.7991, 0.8775], ["O", 0.9363, 0.965, 0.7845], ["O", 0.214, 0.7757, 0.8613], ["O", 0.0315, 0.177, 0.5585], ["O", 0.9541, 0.1858, 0.83], ["O", 0.6193, 0.1314, 0.4787], ["O", 0.133, 0.614, 0.474], ["O", 0.4796, 0.5635, 0.7374], ["O", 0.6385, 0.9575, 0.6623], ["Ta", 0.7477, 0.946, 0.8972], ["Ta", 0.3783, 0.8071, 0.9346], ["Ta", 0.3115, 0.2955, 0.6457], ["O", 0.922, 0.9228, 0.8938], ["Ta", 0.3722, 0.5781, 0.5351], ["Ta", 0.6015, 0.9497, 0.6051], ["O", 0.924, 0.4551, 0.8807]]}, "definitions": "The barrier for holes is the channel's valence edge less the insulator's, and that for electrons is the insulator's conduction edge less the channel's. By our own rule, the glass's valence edge passes over one filled level for every 20 anions, which in oxides usually puts it 0.2 to 0.7 eV under the highest, and with nitrogen can put it further. Its conduction edge passes over up to as many empty levels that are spread over fewer than ten atoms.", "run_times": ["r²SCAN and HSE06 on the channel's crystal in our DFT code (8 atoms): 322 s on 16 vCPUs (Intel Xeon).", "melt, quench and vibrations of the glass with PET-MAD, 6 runs (98 atoms): 900 to 1,981 s each on 4 vCPUs (AMD EPYC, Intel Xeon).", "r²SCAN relaxation of the glass in our DFT code, 6 runs (98 atoms): 135 to 507 s each on 16 vCPUs (AMD EPYC, Intel Xeon).", "levels of the glass in our DFT code, once with HSE06 and twice with dielectric-dependent PBE0, 6 runs (98 atoms): 205 to 414 s each on 16 vCPUs (AMD EPYC).", "melt and quench of the insulator on the channel with PET-MAD, 10 runs (233 atoms): 601 to 1,482 s each on 16 vCPUs (AMD EPYC, Intel Xeon).", "r²SCAN relaxation of the stack in our DFT code, 10 runs (233 atoms): 204 to 470 s each on 16 vCPUs (AMD EPYC, Intel Xeon)."]}